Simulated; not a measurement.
{"material": "amorphous La₈₅Al₁₅ oxide", "nominal_atomic_percent": {"Al": 6.0, "La": 34.0, "O": 60.0}, "how_its_cells_were_made": "The learned potential PET-MAD-S 1.6 cooled 6 melts of about 100 atoms (starting temperature 3700 to 4000 K) at 82 to 89 K/ps, with its pressure corrected to DFT's, to 45% of their starting temperature, and then to 300 K in a few ps. VASP, in r²SCAN+rVV10 without spin, then relaxed each glass's atoms and volume at 0 K. Springs kept the hot anions from pairing. So fast a quench leaves more disorder than a real glass has, and the composition may really crystallise or unmix.", "cell": "Number 5 of 6. One cell's values scatter about the glass's.", "atoms_in_the_cell": {"Al": 6, "La": 34, "O": 60}, "structure": {"method": "A learned potential's quench, last relaxed in r²SCAN+rVV10 by our DFT code.", "cubic_cell_side_angstrom": 11.921, "positions_angstrom": {"Al": [[2.79, 5.48, 1.36], [9.42, 8.58, 3.74], [7.59, 5.6, 9.21], [5.0, 7.56, 4.98], [3.22, 11.06, 9.47], [1.43, 1.93, 10.48]], "La": [[3.53, 1.01, 4.07], [5.14, 0.55, 0.62], [4.38, 7.47, 8.31], [1.68, 11.43, 0.49], [10.32, 7.57, 9.46], [1.93, 8.18, 11.36], [8.21, 8.54, 6.72], [6.21, 3.84, 6.48], [7.29, 3.73, 11.91], [1.25, 5.35, 8.65], [9.84, 2.95, 8.75], [1.51, 8.63, 6.43], [6.36, 1.5, 9.07], [11.33, 11.53, 9.27], [4.87, 10.69, 6.68], [8.01, 10.48, 9.94], [6.69, 10.01, 3.3], [2.94, 2.01, 7.52], [10.68, 9.49, 0.57], [4.19, 4.36, 10.36], [8.77, 0.13, 6.62], [10.87, 4.92, 11.7], [7.84, 7.16, 0.77], [11.47, 11.25, 3.79], [2.56, 5.06, 5.24], [11.47, 2.43, 5.48], [2.9, 9.17, 3.1], [1.05, 2.98, 2.09], [7.23, 1.44, 3.7], [5.29, 4.45, 2.97], [0.19, 6.83, 2.66], [9.83, 1.3, 0.49], [10.8, 5.85, 6.03], [9.19, 4.35, 3.04]], "O": [[2.94, 6.5, 9.96], [3.45, 11.29, 2.18], [9.91, 3.83, 6.47], [11.88, 7.26, 7.67], [5.16, 2.12, 2.6], [4.34, 5.04, 0.68], [3.14, 0.21, 6.14], [8.5, 6.66, 8.12], [2.74, 4.58, 2.9], [11.68, 7.3, 11.42], [4.88, 5.81, 5.01], [11.48, 4.58, 4.02], [3.61, 8.59, 5.42], [3.44, 10.49, 11.12], [11.6, 1.74, 10.47], [3.97, 3.04, 5.46], [7.09, 10.48, 7.61], [7.22, 5.22, 1.82], [11.39, 11.74, 1.58], [1.17, 9.36, 1.44], [5.86, 6.0, 9.35], [2.52, 7.17, 1.69], [5.63, 11.58, 4.64], [11.0, 0.98, 7.26], [7.15, 3.71, 4.31], [1.23, 4.97, 0.68], [6.99, 1.66, 6.54], [6.54, 11.89, 10.85], [5.48, 2.54, 11.11], [8.18, 2.52, 1.78], [5.27, 8.18, 3.34], [9.81, 9.7, 8.29], [0.96, 6.95, 4.82], [6.0, 8.11, 6.33], [7.58, 3.89, 8.73], [4.75, 3.19, 8.27], [1.3, 10.07, 4.61], [10.84, 3.26, 1.5], [8.71, 0.75, 8.88], [2.06, 1.84, 0.21], [2.12, 3.29, 9.62], [9.25, 3.09, 11.05], [0.43, 9.95, 10.72], [10.98, 5.04, 9.33], [8.86, 8.6, 11.13], [9.7, 1.03, 4.51], [3.12, 9.6, 8.4], [10.97, 8.91, 3.07], [1.06, 1.4, 3.85], [9.34, 7.16, 4.78], [8.43, 8.75, 2.29], [2.76, 6.46, 7.17], [1.19, 3.86, 6.76], [8.33, 5.75, 10.84], [8.81, 9.92, 4.79], [6.9, 11.71, 1.91], [9.86, 11.24, 11.12], [9.93, 6.16, 1.64], [4.43, 0.15, 8.63], [1.89, 0.4, 9.6]]}}, "density": {"method": "The volume that VASP's r²SCAN+rVV10 gave after the learned potential's quench.", "known_error": "It was 4% from the measured density (root mean square) in 45 oxide glasses and dense films.", "g_per_cm3": 5.73}, "thermal_conductivity": {"method": "Calculated by the harmonic theory of Allen and Feldman, in r²SCAN+rVV10 without spin, by our plane-wave PAW DFT code. That relaxed the cell's atoms again at its volume, to 0.003 eV/Å, and found its force constants by perturbation theory, at 500 eV and Γ. They were interpolated to 4×4×4 wavevectors, with the long-ranged forces of the Born charges. A mode's diffusivity sums its couplings to the others by the heat flux, and we gave that sum's delta function a Gaussian's standard deviation of 0.84 meV, which is four spacings of the lower half of the modes. The modes have Bose–Einstein statistics, and the structure is frozen at every temperature. Anharmonicity, the long free paths of sound waves, any electrons' heat and a film's interfaces are left out.", "known_error": "It usually reads low, and it failed its check on films. For about 55 bulk oxide glasses at room temperature, it gave a median 0.8 of the measured value, and 0.65 to 1.1 for eight in ten. About a quarter of those were measured as diffusivities, which we multiplied by our own heat capacities. For 19 oxide and nitride films the median was 0.8 too, but that range was 0.5 to 1.6, and it predicted the changes between one laboratory's films no better than assuming none. In–Zn and In–Ga–Zn oxides read 0.45 to 0.75, and no oxide of Hf or Zr could be checked. Other temperatures are nearly unchecked, and the cold values can be much lower still, as Si₃N₄'s was at 100 K.", "at_300_k_w_per_m_k": 0.679, "along_x_y_and_z_at_300_k_w_per_m_k": [0.644, 0.689, 0.706], "by_temperature_w_per_m_k": {"100 K": 0.396, "150 K": 0.519, "200 K": 0.597, "250 K": 0.647, "300 K": 0.679, "400 K": 0.717, "500 K": 0.737, "600 K": 0.749}}, "dielectric_response": {"method": "Perturbation theory in r²SCAN+rVV10 by our DFT code, on a shifted 2×2×2 mesh, with the ions' part from the harmonic modes at Γ. One soft mode can dominate that part in a cell.", "known_error": "These weren't themselves checked against measurements. In 356 oxide cells both constants were a median 2% above those of a method in VASP, whose static constant erred by about 25% against measured oxides. That one was 1.6 to 1.8 times too high for five of nine films with much La or Zr, and only 0.4 to 0.6 of the four highest measured constants, those of Nb₂O₅, SrTa₂O₆, LaLuO₃ and a bismuth borate.", "electronic_dielectric_constant": 3.99, "static_dielectric_constant": 22.4, "mean_born_charges_e": {"Al": 2.65, "La": 3.97, "O": -2.51}}, "run_times": ["r²SCAN+rVV10 relaxation, perturbation theory with a field and Allen–Feldman sums in our DFT code (100 atoms): 762 s on 16 vCPUs (AMD EPYC)."]}